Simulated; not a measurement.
{"series": "X–H → bare X + H on a nearby anion (X is the site's own atom), at the dangling bond that H131 leaves in a stack of nitrided SiO₂ on Si(110), and in stacks of the same bonding, by the channel's share of Ge", "what_changes": "the channel's share of Ge", "about": "These values are gathered from the members' own records, and the series may have further members that aren't given here. A pair of members is compared in the methods that have both. The methods disagree on it if two put it in opposite orders, each by more than any stated margin, and it's otherwise too close to tell if one is within that margin. Signs are counted likewise. A percentage is null where the mean size is within the margin. Agreement between methods doesn't show that they're right.", "quantities": [{"quantity": "the barrier from the start, in eV", "methods_and_checks": ["Plane-wave PAW DFT, with waves that fade out about a cutoff of 510 eV and end at 561, the one k-point (¼, ¼, ¼) and 0.01 eV of Gaussian smearing. A learned potential proposed each route, and r²SCAN and HSE06 each relaxed its ends and its elastic band, unless a member's note says otherwise. The other hybrids are single points on HSE06's path, and the other functionals on r²SCAN's. Each member has its own lowest route, so the partner atoms can differ, as well as what the series changes. A route has a start and an end. Each is this route's own local minimum, with the reactants or the products side by side, and their lowest form can lie well under it. Against 10 measured activation energies of H₂'s reaction with dangling bonds and of the H's loss, with zero-point terms, HSE06 was 0.35 eV off on average (16% of their size). That missed our marks, but beat predicting no change between like cases. The others' mean misses were: HISS 0.36 eV (17%), r²SCAN 0.39 eV (18%). At the Si and Ge of a channel, its barriers counted from H₂ in the gas were on average 0.33 eV too low (21%), and its energies to free an H atom 0.48 eV too high (18%). Some of the measured barriers count from H₂ dissolved in the oxide, which could move that first error by 0.1 eV (6%) either way. Those are all in Si, SiGe, SiC or SiO₂, and no other material's, passivant's or step's energy was checked."], "members": [{"member": "0%: a dangling bond on N, backed by two Si, with Si", "note": "In HSE06 and r²SCAN the end lies under 0.03 eV below the top, and so is hardly a minimum.", "HSE06": 2.33, "HISS": 2.5, "r²SCAN": 2.3, "RPBE": 2.15}, {"member": "25%: a dangling bond on N, backed by two Si, with Si₀.₇₅Ge₀.₂₅", "HSE06": 2.33, "HISS": 2.51, "r²SCAN": 2.31, "RPBE": 2.16}], "agreement": {"margin": 0.05, "all methods": {"on_each_member's_sign": {"agree": 2, "disagree": 0}, "on_each_pair's_order": {"agree": 0, "disagree": 0, "too_close_to_tell": 1}}, "HISS against HSE06": {"on_each_member's_sign": {"agree": 2, "disagree": 0}, "on_each_pair's_order": {"agree": 0, "disagree": 0, "too_close_to_tell": 1}, "mean_difference": 0.175, "mean_absolute_difference_as_percent_of_the_mean_size": 7.5, "mean_absolute_difference_in_changes_between_members_as_percent_of_their_mean_size": null}, "r²SCAN against HSE06": {"on_each_member's_sign": {"agree": 2, "disagree": 0}, "on_each_pair's_order": {"agree": 0, "disagree": 0, "too_close_to_tell": 1}, "mean_difference": -0.025, "mean_absolute_difference_as_percent_of_the_mean_size": 1.1, "mean_absolute_difference_in_changes_between_members_as_percent_of_their_mean_size": null}, "RPBE against HSE06": {"on_each_member's_sign": {"agree": 2, "disagree": 0}, "on_each_pair's_order": {"agree": 0, "disagree": 0, "too_close_to_tell": 1}, "mean_difference": -0.175, "mean_absolute_difference_as_percent_of_the_mean_size": 7.5, "mean_absolute_difference_in_changes_between_members_as_percent_of_their_mean_size": null}}}, {"quantity": "the reverse barrier, in eV", "methods_and_checks": ["Plane-wave PAW DFT, with waves that fade out about a cutoff of 510 eV and end at 561, the one k-point (¼, ¼, ¼) and 0.01 eV of Gaussian smearing. A learned potential proposed each route, and r²SCAN and HSE06 each relaxed its ends and its elastic band, unless a member's note says otherwise. The other hybrids are single points on HSE06's path, and the other functionals on r²SCAN's. Each member has its own lowest route, so the partner atoms can differ, as well as what the series changes. A route has a start and an end. Each is this route's own local minimum, with the reactants or the products side by side, and their lowest form can lie well under it. Against 10 measured activation energies of H₂'s reaction with dangling bonds and of the H's loss, with zero-point terms, HSE06 was 0.35 eV off on average (16% of their size). That missed our marks, but beat predicting no change between like cases. The others' mean misses were: HISS 0.36 eV (17%), r²SCAN 0.39 eV (18%). At the Si and Ge of a channel, its barriers counted from H₂ in the gas were on average 0.33 eV too low (21%), and its energies to free an H atom 0.48 eV too high (18%). Some of the measured barriers count from H₂ dissolved in the oxide, which could move that first error by 0.1 eV (6%) either way. Those are all in Si, SiGe, SiC or SiO₂, and no other material's, passivant's or step's energy was checked."], "members": [{"member": "0%: a dangling bond on N, backed by two Si, with Si", "note": "In HSE06 and r²SCAN the end lies under 0.03 eV below the top, and so is hardly a minimum.", "HSE06": 0.03, "HISS": 0.05, "r²SCAN": 0.03, "RPBE": 0.04}, {"member": "25%: a dangling bond on N, backed by two Si, with Si₀.₇₅Ge₀.₂₅", "HSE06": 0.04, "HISS": 0.06, "r²SCAN": 0.04, "RPBE": 0.04}], "agreement": {"margin": 0.05, "all methods": {"on_each_member's_sign": {"agree": 0, "disagree": 0, "too_close_to_tell": 2}, "on_each_pair's_order": {"agree": 0, "disagree": 0, "too_close_to_tell": 1}}, "HISS against HSE06": {"on_each_member's_sign": {"agree": 0, "disagree": 0, "too_close_to_tell": 2}, "on_each_pair's_order": {"agree": 0, "disagree": 0, "too_close_to_tell": 1}, "mean_difference": 0.02, "mean_absolute_difference_as_percent_of_the_mean_size": null, "mean_absolute_difference_in_changes_between_members_as_percent_of_their_mean_size": null}, "r²SCAN against HSE06": {"on_each_member's_sign": {"agree": 0, "disagree": 0, "too_close_to_tell": 2}, "on_each_pair's_order": {"agree": 0, "disagree": 0, "too_close_to_tell": 1}, "mean_difference": 0.0, "mean_absolute_difference_as_percent_of_the_mean_size": null, "mean_absolute_difference_in_changes_between_members_as_percent_of_their_mean_size": null}, "RPBE against HSE06": {"on_each_member's_sign": {"agree": 0, "disagree": 0, "too_close_to_tell": 2}, "on_each_pair's_order": {"agree": 0, "disagree": 0, "too_close_to_tell": 1}, "mean_difference": 0.005, "mean_absolute_difference_as_percent_of_the_mean_size": null, "mean_absolute_difference_in_changes_between_members_as_percent_of_their_mean_size": null}}}, {"quantity": "the reaction energy, in eV", "methods_and_checks": ["Plane-wave PAW DFT, with waves that fade out about a cutoff of 510 eV and end at 561, the one k-point (¼, ¼, ¼) and 0.01 eV of Gaussian smearing. A learned potential proposed each route, and r²SCAN and HSE06 each relaxed its ends and its elastic band, unless a member's note says otherwise. The other hybrids are single points on HSE06's path, and the other functionals on r²SCAN's. Each member has its own lowest route, so the partner atoms can differ, as well as what the series changes. A route has a start and an end. Each is this route's own local minimum, with the reactants or the products side by side, and their lowest form can lie well under it. Against 10 measured activation energies of H₂'s reaction with dangling bonds and of the H's loss, with zero-point terms, HSE06 was 0.35 eV off on average (16% of their size). That missed our marks, but beat predicting no change between like cases. The others' mean misses were: HISS 0.36 eV (17%), r²SCAN 0.39 eV (18%). At the Si and Ge of a channel, its barriers counted from H₂ in the gas were on average 0.33 eV too low (21%), and its energies to free an H atom 0.48 eV too high (18%). Some of the measured barriers count from H₂ dissolved in the oxide, which could move that first error by 0.1 eV (6%) either way. Those are all in Si, SiGe, SiC or SiO₂, and no other material's, passivant's or step's energy was checked."], "members": [{"member": "0%: a dangling bond on N, backed by two Si, with Si", "note": "In HSE06 and r²SCAN the end lies under 0.03 eV below the top, and so is hardly a minimum.", "HSE06": 2.29, "HISS": 2.45, "r²SCAN": 2.26, "RPBE": 2.1}, {"member": "25%: a dangling bond on N, backed by two Si, with Si₀.₇₅Ge₀.₂₅", "HSE06": 2.3, "HISS": 2.45, "r²SCAN": 2.27, "RPBE": 2.11}], "agreement": {"margin": 0.05, "all methods": {"on_each_member's_sign": {"agree": 2, "disagree": 0}, "on_each_pair's_order": {"agree": 0, "disagree": 0, "too_close_to_tell": 1}}, "HISS against HSE06": {"on_each_member's_sign": {"agree": 2, "disagree": 0}, "on_each_pair's_order": {"agree": 0, "disagree": 0, "too_close_to_tell": 1}, "mean_difference": 0.155, "mean_absolute_difference_as_percent_of_the_mean_size": 6.8, "mean_absolute_difference_in_changes_between_members_as_percent_of_their_mean_size": null}, "r²SCAN against HSE06": {"on_each_member's_sign": {"agree": 2, "disagree": 0}, "on_each_pair's_order": {"agree": 0, "disagree": 0, "too_close_to_tell": 1}, "mean_difference": -0.03, "mean_absolute_difference_as_percent_of_the_mean_size": 1.3, "mean_absolute_difference_in_changes_between_members_as_percent_of_their_mean_size": null}, "RPBE against HSE06": {"on_each_member's_sign": {"agree": 2, "disagree": 0}, "on_each_pair's_order": {"agree": 0, "disagree": 0, "too_close_to_tell": 1}, "mean_difference": -0.19, "mean_absolute_difference_as_percent_of_the_mean_size": 8.3, "mean_absolute_difference_in_changes_between_members_as_percent_of_their_mean_size": null}}}, {"quantity": "the top's height over the separated reactants, with the site neutral, any molecule in the gas and any carrier at the band edge of the material that each member names, in eV", "methods_and_checks": ["Plane-wave PAW DFT, with waves that fade out about a cutoff of 510 eV and end at 561, the one k-point (¼, ¼, ¼) and 0.01 eV of Gaussian smearing. A learned potential proposed each route, and r²SCAN and HSE06 each relaxed its ends and its elastic band, unless a member's note says otherwise. The other hybrids are single points on HSE06's path, and the other functionals on r²SCAN's. Each member has its own lowest route, so the partner atoms can differ, as well as what the series changes. A route has a start and an end. Each is this route's own local minimum, with the reactants or the products side by side, and their lowest form can lie well under it. Against 10 measured activation energies of H₂'s reaction with dangling bonds and of the H's loss, with zero-point terms, HSE06 was 0.35 eV off on average (16% of their size). That missed our marks, but beat predicting no change between like cases. The others' mean misses were: HISS 0.36 eV (17%), r²SCAN 0.39 eV (18%). At the Si and Ge of a channel, its barriers counted from H₂ in the gas were on average 0.33 eV too low (21%), and its energies to free an H atom 0.48 eV too high (18%). Some of the measured barriers count from H₂ dissolved in the oxide, which could move that first error by 0.1 eV (6%) either way. Those are all in Si, SiGe, SiC or SiO₂, and no other material's, passivant's or step's energy was checked."], "members": [{"member": "0%: a dangling bond on N, backed by two Si, with Si", "note": "In HSE06 and r²SCAN the end lies under 0.03 eV below the top, and so is hardly a minimum.", "HSE06": 2.33, "HISS": 2.5, "r²SCAN": 2.3, "RPBE": 2.15}, {"member": "25%: a dangling bond on N, backed by two Si, with Si₀.₇₅Ge₀.₂₅", "HSE06": 2.33, "HISS": 2.5, "r²SCAN": 2.31, "RPBE": 2.16}], "agreement": {"margin": 0.05, "all methods": {"on_each_member's_sign": {"agree": 2, "disagree": 0}, "on_each_pair's_order": {"agree": 0, "disagree": 0, "too_close_to_tell": 1}}, "HISS against HSE06": {"on_each_member's_sign": {"agree": 2, "disagree": 0}, "on_each_pair's_order": {"agree": 0, "disagree": 0, "too_close_to_tell": 1}, "mean_difference": 0.17, "mean_absolute_difference_as_percent_of_the_mean_size": 7.3, "mean_absolute_difference_in_changes_between_members_as_percent_of_their_mean_size": null}, "r²SCAN against HSE06": {"on_each_member's_sign": {"agree": 2, "disagree": 0}, "on_each_pair's_order": {"agree": 0, "disagree": 0, "too_close_to_tell": 1}, "mean_difference": -0.025, "mean_absolute_difference_as_percent_of_the_mean_size": 1.1, "mean_absolute_difference_in_changes_between_members_as_percent_of_their_mean_size": null}, "RPBE against HSE06": {"on_each_member's_sign": {"agree": 2, "disagree": 0}, "on_each_pair's_order": {"agree": 0, "disagree": 0, "too_close_to_tell": 1}, "mean_difference": -0.175, "mean_absolute_difference_as_percent_of_the_mean_size": 7.5, "mean_absolute_difference_in_changes_between_members_as_percent_of_their_mean_size": null}}}]}